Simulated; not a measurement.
{"formula": "BaTm2ZnO5", "space_group": "Pnma", "property": "electronic permittivity and Born charges", "method": {"name": "HSE06 perturbation theory, with the ions held, on the structure from r²SCAN", "program": "our DFT code", "known_error": "In our tests of HSE06 on 19 crystals without moments, the electronic permittivity was typically 2% from the measured one, and at worst 35% too low, but no tested crystal had 4f in the core."}, "notes": ["The indices and the reflectance, at normal incidence, hold well below the gap and above the vibrations, and the polarisability is by Clausius and Mossotti's relation. A single permittivity is a mean over directions, and the single index and the reflectance follow from the mean electronic permittivity. The principal indices are listed lowest first, and the birefringence is their spread.", "Tensors have x along a and y in the plane of a and b, and a Born tensor is that of the atom at its site's listed position, with a row for each direction of the field. An element's sites are numbered in the structure's order.", "The structure's stability wasn't tested in HSE06.", "The remaining notes are on the crystal's structure and ground state.", "Tm is calculated as trivalent, with its 4f electrons held in the core, so their moment and levels are left out. Its PAW file is pslibrary's, regenerated with an added f projector that was set by agreement with VASP.", "Tm's empty 4f level may really lie below the conduction band, and narrow the gap.", "The gap in r²SCAN is usually too narrow, unless a real 4f level lies inside it."], "values": {"electronic_permittivity": 3.94, "refractive_index": 1.99, "principal_refractive_indices": [1.979, 1.988, 1.991], "birefringence": 0.013, "reflectance_below_the_gap": 0.109, "electronic_polarisability_Å3_per_formula_unit": 14.1, "electronic_permittivity_tensor": [[3.97, 0, 0], [0, 3.95, 0], [0, 0, 3.92]], "born_charges_e": [{"site": "Ba", "mean": 2.78, "tensor": [[2.84, 0, 0.12], [0, 2.91, 0], [0.09, 0, 2.58]]}, {"site": "Tm1", "mean": 3.63, "tensor": [[3.59, 0, -0.1], [0, 3.64, 0], [-0.11, 0, 3.67]]}, {"site": "Tm2", "mean": 3.75, "tensor": [[3.88, 0, 0.01], [0, 3.61, 0], [0.08, 0, 3.74]]}, {"site": "Zn", "mean": 2.08, "tensor": [[2.02, 0, -0.3], [0, 2.32, 0], [-0.28, 0, 1.91]]}, {"site": "O1", "mean": -2.47, "tensor": [[-2.53, 0, -0.04], [0, -2.1, 0], [-0.03, 0, -2.78]]}, {"site": "O2", "mean": -2.41, "tensor": [[-2.54, -0.11, -0.15], [-0.16, -2.56, -0.03], [-0.08, 0.01, -2.12]]}, {"site": "O3", "mean": -2.47, "tensor": [[-2.36, 0.26, 0.13], [0.25, -2.63, 0.4], [0.14, 0.37, -2.44]]}]}, "structure": {"cell": {"a": 12.168, "b": 5.64, "c": 6.968}, "sites": [["Ba", "4c", 0.1008, 0.25, 0.0781], ["Tm", "4c", 0.2079, 0.25, 0.6213], ["Tm", "4c", 0.4256, 0.25, 0.9012], ["Zn", "4c", 0.349, 0.25, 0.3092], ["O", "4c", 0.3979, 0.25, 0.5787], ["O", "8d", 0.0659, 0.5006, 0.6639], ["O", "8d", 0.2246, 0.5004, 0.3617]], "relaxed_in": "r²SCAN", "starting_structure": "a measured one from the Crystallography Open Database"}, "ground_state": {"method": "r²SCAN", "program": "our DFT code", "energy_above_hull_meV_per_atom": 3, "magnetic_order_without_4f_moments": "none"}, "run_times": {"this_property": ["Our DFT code, HSE06 single point (36 atoms, 8 k-points): 96 s on 16 vCPUs (AMD EPYC).", "Our DFT code, HSE06 DFPT permittivity and Born charges with their ground state (36 atoms, 8 k-points): 22 min on 16 vCPUs (Intel Xeon).", "Together these used 6.3 vCPU-hours."]}}